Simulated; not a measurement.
{"formula": "BaCaCu2As2", "space_group": "P-3m1", "property": "orbital make-up of the electronic states", "method": {"name": "r²SCAN, with Löwdin's projections of the states", "program": "our DFT code", "known_error": "In our tests on 61 crystals, our DFT code and VASP agreed within 0.05 eV on a centre and 1 point on a share nine times in ten, but another choice of orbitals often changes a share by 10 to 60% of itself, and typically moves a centre by 0.1 eV, or by 0.3 for an early metal's d and 0.7 for a metal's p."}, "notes": ["Our DFT code projects the states on free atoms' orbitals, made orthogonal by Löwdin's method, and our own script averages over energy, so counts and shares are approximate.", "A shell's centre is the mean energy of the middle 80% of its filled states, over all its element's atoms, and its marks are the means around their 10% and 90% points. Its count includes its share of the bonds, so a formally empty shell has one too.", "Energies are from the Fermi level, and states are counted down to −12 eV, or −17 for Ba 5p, As 4s and As 4p. A shell may have gaps between its marks, so its centre is a mean and needn't be a level. Weight in a distant band can pull a mark far out, and the centre too.", "Densities of states are of both spins, and are converged to about 5%, except beside narrow peaks and in dips. Those at the Fermi level are averaged over about 0.1 eV, so beside a steep edge they take in its tail.", "The rest of the states lies in shells that aren't named, such as most elements' outer s, or in no orbital, as between the atoms. Most metals' empty p shells aren't projected on, so their neighbours' counts and shares take in part of that weight.", "The empty d shells of Ba and Ca are projected on for the shares, and not for the counts.", "The d shells of Ba and Ca are wide enough to take in part of the neighbours' states, so their weight at the Fermi level can be too high.", "These states are calculated without spin–orbit coupling, which would split Ba 5p."], "caution": "The crystal's structure or ground state is in some doubt; see the notes after the results.", "values": {"filled_shells": {"Ba 5p": {"electrons_per_atom": 6.0, "centre_eV": -14.11, "lower_mark_eV": -14.4, "upper_mark_eV": -13.2}, "Cu 3d": {"electrons_per_atom": 9.8, "centre_eV": -3.27, "lower_mark_eV": -4.1, "upper_mark_eV": -2.2}, "As 4s": {"electrons_per_atom": 1.7, "centre_eV": -11.19, "lower_mark_eV": -11.9, "upper_mark_eV": -8.5}, "As 4p": {"electrons_per_atom": 4.7, "centre_eV": -3.09, "lower_mark_eV": -5.2, "upper_mark_eV": -1.3}}, "states_at_the_fermi_level_per_eV_per_atom": 0.073, "mean_states_per_eV_per_atom_in_ranges_from_the_fermi_level": {"−1.5 to 0 eV": 0.27, "−0.3 to 0 eV": 0.041, "0 to 0.3 eV": 0.18, "0 to 1.5 eV": 0.39}, "shares_at_the_fermi_level_percent": {"Ba 5d": 58, "As 4p": 18, "Cu 3d": 8, "Ca 3d": 4, "the rest": 12}, "states_at_the_fermi_level_per_eV_per_atom_of_its_element": {"Ba 5d": 0.25, "Ca 3d": 0.016, "Cu 3d": 0.018, "As 4s": 0.001, "As 4p": 0.039}}, "structure": {"cell": {"a": 4.246, "c": 8.566}, "sites": [["Ba", "1a", 0, 0, 0], ["Ca", "1b", 0, 0, 0.5], ["Cu", "2d", "1/3", "2/3", 0.2794], ["As", "2d", "1/3", "2/3", 0.7269]], "relaxed_in": "r²SCAN", "starting_structure": "a calculated one from the Open Quantum Materials Database"}, "ground_state": {"method": "r²SCAN", "program": "our DFT code", "energy_above_hull_meV_per_atom": 3, "magnetic_order": "none"}, "notes_on_the_results": {"notes": ["Within 1.5 eV of the Fermi level the density of states, per eV and atom and averaged over about 0.1 eV, is highest (1.05) at the lower end of that range. Within 1.5 eV of the Fermi level it is lowest (0.038) at −0.10 eV.", "The remaining notes are on the crystal's structure and ground state.", "The ground state's bands, in r²SCAN, touch or overlap only slightly, and that functional can close a real gap."]}, "run_times": {"this_property": ["Our DFT code, r²SCAN single point with density of states, 2 runs (6 atoms, 400 k-points, 2,592-point k-mesh for the density of states): 12 s each on 16 vCPUs (AMD EPYC).", "Of these, the runs added for the analysis of the shells (methods run: r²SCAN) used 3.2 vCPU-minutes.", "Of these, the runs added for the analysis of the Fermi level (methods run: r²SCAN) used 3.2 vCPU-minutes.", "A calculation may also rest on runs that weren't added for it."]}}